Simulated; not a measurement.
{"step": "Si–H + H on an anion → bare Si + H₂, in a cell of charge +1", "site": "a dangling bond on Si, backed by three C", "place": "0.6 Å into the 4H-SiC from interface 1, the Si face, (0001), of 4H-SiC under SiO₂", "stack": "SiO₂ on the polar faces of 4H-SiC (model 3)", "series": ["H that takes the H off one passivated site (at H183, a dangling bond on Si, backed by three C) in a stack of SiO₂ on the polar faces of 4H-SiC (model 3), by that H", "the step X–H + H on an anion → bare X + H₂, in a cell of charge +1 (X is the site's own atom), at the dangling bonds in a stack of SiO₂ on the polar faces of 4H-SiC (model 3)"], "model": "The clean cell has 280 atoms and is 11.1 × 11.1 Å in the plane. It repeats 15 Å of 4H-SiC and 12 Å of amorphous SiO₂, with no vacuum. In the plane the 4H-SiC has r²SCAN's lattice constant (a = 3.078 Å). The film is one small, fully bonded network of about 2.2 g/cm³, which stands in for the glass. Interface 1 has 11 Si–O bonds to the film, with one C adatom on a hollow between three Si (the H3 site). Interface 2 has six C–Si and three C–O bonds to the film. The cell is one of 48 networks that were annealed by switching bonds under a model of springs, with eight H atoms on chosen sorts of site. The learned potential PET-MAD relaxed the lowest, and r²SCAN chose among eight for a low energy, a clean gap, a small field in the channel and a usual density. The cell was aged until 47 anneals and pushes with PET-MAD proposed nothing that r²SCAN put 0.01 eV lower. r²SCAN then relaxed its atoms and its period. A real interface has many local structures, and this is only one.", "method": "Plane-wave PAW DFT in our DFT code, with waves that fade out about a cutoff of 510 eV and end at 561, the one k-point (¼, ¼, ¼) and 0.01 eV of Gaussian smearing. A model of springs sketched routes for this step, with its possible partners and the sides from which they meet. A learned potential followed those, and proposed 4 routes. The meta-GGA r²SCAN took a single point at each one's top, and relaxed the ends of each, with all atoms free in a fixed lattice. It ran a climbing-image nudged elastic band of five inner images on 3 of them, and the one with about the lowest top is given, with a preference for the named bonds and for low ends. The screened hybrid HSE06 then relaxed that route's ends and band again. The values in the double range-separated hybrid HISS are single points on HSE06's structures. A charge's periodic images are removed by this study's own solution of Komsa and Pasquarello's model for layered dielectrics. A band edge is the bulk's in the same functional, lined up by the potential in its layer. Every functional's start, top and end were solved with a search for lower electronic states. This is one step at one site of one model, and another mechanism can be lower. The energies have no vibrations, tunnelling or temperature.", "known_errors": "Against 10 measured activation energies of H₂'s reaction with dangling bonds and of the H's loss, with zero-point terms, HSE06 was 0.35 eV off on average (16% of their size). That missed our marks, but beat predicting no change between like cases. The others' mean misses were: HISS 0.36 eV (17%), r²SCAN 0.39 eV (18%). At the Si and Ge of a channel, its barriers counted from H₂ in the gas were on average 0.33 eV too low (21%), and its energies to free an H atom 0.48 eV too high (18%). Some of the measured barriers count from H₂ dissolved in the oxide, which could move that first error by 0.1 eV (6%) either way. Those are all in Si, SiGe, SiC or SiO₂, and no other material's, passivant's or step's energy was checked. This stack's HSE06 barrier for holes from 4H-SiC into amorphous SiO₂, at its (0001) face, is 0.30 eV (11%) under the median of 4 laboratories' measurements, which span 1.1 eV. This stack's HSE06 barrier for electrons from the valence edge of 4H-SiC into amorphous SiO₂, at its (0001) face, is 1.05 eV (18%) under one laboratory's measurement. In 162 cases drawn at random, a wider search from another seed found a top over 0.1 eV lower in r²SCAN for 11, by up to 1.05 eV (65% of its barrier). In 124 cases, VASP's r²SCAN barrier on the same structures differed by 0.01 eV on average (0.9%). A site alone was relaxed once from the clean stack's structure, with no search for lower forms. ", "notes": ["In r²SCAN another route's start, with the reactants placed otherwise, lies 0.17 eV under this one's, so the barrier from there is that much higher."], "conventions": "The reaction energy is the end's less the start's. Each is this route's own local minimum, with the reactants or the products side by side, and their lowest form can lie well under it. Atoms keep their numbers in the clean stack, but for added ones and the site's own H, which follow those, and z runs across the layers. Each near atom is given in one periodic image, so a bond may cross the cell's edge. An IAO charge is an atom's charge in our DFT code's intrinsic atomic orbitals. This thin cell's gap is wider than the bulk's, so it can hold a carrier on atoms that it would leave in a thick layer.", "bonds_in_HSE06": {"broken": ["Si179–H281", "O260–H282"], "formed": ["H281–H282"]}, "barrier_eV": {"HSE06": 0.8, "HISS": 0.93, "r²SCAN": 0.72}, "reverse_barrier_eV": {"HSE06": 0.45, "HISS": 0.53, "r²SCAN": 0.47}, "reaction_energy_eV": {"HSE06": 0.34, "HISS": 0.4, "r²SCAN": 0.25}, "eV over the neutral dangling bond alone, H₂ in the gas and a hole at the valence edge of 4H-SiC": {"start": {"HSE06": -2.0, "HISS": -2.38, "r²SCAN": -1.47}, "top": {"HSE06": -1.2, "HISS": -1.45, "r²SCAN": -0.76}, "end": {"HSE06": -1.66, "HISS": -1.97, "r²SCAN": -1.22}}, "agreement_of_the_functionals": {"spread_of_the_barrier": "0.21 eV, or 26% of HSE06's barrier", "all_give_the_reaction_energy_one_sign": true}, "paths": {"HSE06": {"distance_along_it_angstrom": [0.0, 0.34, 0.75, 1.15, 1.96, 2.23, 2.54], "uncorrected_energy_eV": [0.0, 0.03, 0.27, 0.82, 0.45, 0.4, 0.39], "lengths_angstrom": {"Si179–H281": [1.5, 1.51, 1.54, 1.73, 2.1, 2.14, 2.15], "O260–H282": [0.97, 0.98, 1.01, 1.37, 2.09, 2.29, 2.52], "H281–H282": [2.09, 1.89, 1.45, 0.95, 0.77, 0.76, 0.76]}}, "r²SCAN": {"distance_along_it_angstrom": [0.0, 0.04, 0.79, 1.18, 1.66, 2.21, 2.67], "uncorrected_energy_eV": [0.0, 0.0, 0.28, 0.74, 0.48, 0.32, 0.3], "lengths_angstrom": {"Si179–H281": [1.5, 1.5, 1.55, 1.73, 1.98, 2.16, 2.23], "O260–H282": [0.97, 0.97, 1.02, 1.37, 1.84, 2.24, 2.56], "H281–H282": [2.12, 2.15, 1.44, 0.96, 0.78, 0.76, 0.76]}}}, "hydrogen's_vibrations_in_r²SCAN": {"moving_atoms_with_all_others_held": ["H281", "H282"], "harmonic_modes_per_cm": {"start": [423, 788, 808, 1106, 2067, 3499], "top": ["792i", 611, 1077, 1134, 1501, 1654], "end": [203, 260, 286, 386, 622, 4164]}, "zero_point_energy_to_add_eV": {"barrier": {"H": -0.168, "D": -0.119}, "reverse_barrier": {"H": 0.004, "D": 0.003}, "reaction_energy": {"H": -0.172, "D": -0.122}}}, "rates": {"about": "Estimates as (kT/h) exp(−barrier/kT), with any zero-point term above, and with no entropy or tunnelling. They are for atoms that already lie as at that end, so the supply of a reactant isn't in them. A barrier under 0.15 eV has none, nor has a path with no top between its ends, or an end that is held or that lies over a dip. The isotope ratio is from the harmonic partition functions of the modes above. An error of 0.1 eV is a factor of 18 at 125 °C, and of 6 at 400 °C.", "forward at 125 °C": {"log10_per_second": {"HSE06": 4.9, "HISS": 3.3, "r²SCAN": 5.9}, "spread_in_decades": 2.6, "rate_over_that_with_D_for_every_moving_H": 4.9}, "forward at 400 °C": {"log10_per_second": {"HSE06": 8.4, "HISS": 7.4, "r²SCAN": 9.0}, "spread_in_decades": 1.6, "rate_over_that_with_D_for_every_moving_H": 2.7}, "reverse at 125 °C": {"log10_per_second": {"HSE06": 7.2, "HISS": 6.2, "r²SCAN": 6.9}, "spread_in_decades": 1.0, "rate_over_that_with_D_for_every_moving_H": 2.1}, "reverse at 400 °C": {"log10_per_second": {"HSE06": 9.7, "HISS": 9.1, "r²SCAN": 9.6}, "spread_in_decades": 0.6, "rate_over_that_with_D_for_every_moving_H": 2.0}}, "electrons_in_HSE06": {"gap of 4H-SiC, eV": 3.13, "start": {"iao_charges": {"H281": -0.15, "H282": 0.44, "Si179": 0.9, "O260": -0.73}}, "top": {"iao_charges": {"H281": -0.11, "H282": 0.27, "Si179": 1.06, "O260": -0.82}, "localised orbitals over the valence edge of 4H-SiC": [{"eV": 2.82, "spin": "both", "filling": 0.0, "largest_shares": {"Si179": 0.17, "H282": 0.08, "H281": 0.07, "Si176": 0.06}}]}, "end": {"iao_charges": {"H281": 0.04, "H282": 0.08, "Si179": 1.13, "O260": -0.92}, "localised orbitals over the valence edge of 4H-SiC": [{"eV": 2.49, "spin": "both", "filling": 0.0, "largest_shares": {"Si179": 0.26, "Si150": 0.05, "H281": 0.05, "H282": 0.05}}]}}, "ends_in_HSE06": {"start": [{"atom": "H281", "bonds_angstrom": {"Si179": 1.501}}, {"atom": "H282", "bonds_angstrom": {"O260": 0.971}}, {"atom": "Si179", "bonds_angstrom": {"H281": 1.501, "C153": 1.876, "C165": 1.896, "C163": 1.899}, "bond_angles_degrees": [105.6, 106.9, 108.9, 110.5, 110.9, 113.9]}, {"atom": "O260", "bonds_angstrom": {"H282": 0.971, "Si208": 1.743, "Si177": 1.767}, "bond_angles_degrees": [113.9, 115.4, 126.5]}], "end": [{"atom": "H281", "bonds_angstrom": {"H282": 0.763}}, {"atom": "H282", "bonds_angstrom": {"H281": 0.763}}, {"atom": "Si179", "bonds_angstrom": {"C153": 1.82, "C163": 1.827, "C165": 1.835}, "bond_angles_degrees": [115.0, 116.2, 120.6]}, {"atom": "O260", "bonds_angstrom": {"Si208": 1.629, "Si177": 1.63}, "bond_angles_degrees": [127.0]}]}, "near_atoms_in_HSE06_angstrom": {"start": {"H282": [-0.64, 0.16, 0.3], "H281": [1.36, -0.28, -0.1], "O260": [-1.53, 0.24, -0.09], "Si179": [1.46, -0.28, -1.6], "Si177": [-1.51, 0.39, -1.85], "C163": [-0.23, -0.86, -2.22], "O221": [0.19, 2.65, 0.04], "Si208": [-2.77, 0.81, 0.99], "O279": [-1.91, 1.96, 1.68], "C165": [1.9, 1.5, -2.11], "Si180": [0.53, 2.7, -1.6], "C164": [-1.12, 2.15, -2.32], "Si203": [-1.13, 3.16, 0.86], "O229": [-3.03, -0.45, 1.94], "O271": [1.93, -3.13, -0.06], "C153": [2.78, -1.48, -2.19], "O254": [-3.37, -1.99, -0.1], "C161": [-3.23, -0.09, -2.31], "O276": [-3.98, 1.17, -0.01], "Si178": [2.25, -3.21, -1.69], "Si148": [-0.23, -0.81, -4.17], "O264": [4.62, -0.75, 0.1], "Si150": [1.9, 1.47, -4.08], "Si171": [4.5, -0.96, -1.54], "Si138": [2.76, -1.49, -4.12]}, "top, those over 0.1 Å from the start": {"H282": [0.0, 0.0, 0.0], "H281": [0.94, -0.17, -0.06], "O260": [-1.34, 0.24, -0.14], "Si179": [1.4, -0.26, -1.72], "Si208": [-2.56, 0.74, 0.91], "O229": [-2.86, -0.49, 1.9], "O276": [-3.85, 1.13, -0.01]}, "end, those over 0.1 Å from the start": {"H282": [0.92, -0.21, 0.26], "H281": [1.69, -0.22, 0.28], "Si179": [1.46, -0.27, -1.86], "Si177": [-1.52, 0.4, -1.75], "Si208": [-2.68, 0.76, 0.91]}}, "other_routes_in_r²SCAN": ["Its top lies 0.01 eV under the given one's.", "Its top lies 0.10 eV over the given one's."], "run_times": ["r²SCAN relaxation in our DFT code (280 atoms): 40 s on 16 vCPUs (AMD EPYC).", "r²SCAN single point with a search for lower states in our DFT code, 5 runs (279 to 281 atoms): 90 to 252 s each on 16 vCPUs (AMD EPYC, Intel Xeon).", "sketches of the reaction's routes from a model of springs: 4 s on 2 vCPUs (Intel Xeon).", "searches for saddles and their ends with a learned potential, and not DFT (281 atoms): 26 s on one shared H100.", "r²SCAN single point in our DFT code, 4 runs (281 atoms): 56 to 260 s each on 16 vCPUs (AMD EPYC, Intel Xeon).", "r²SCAN relaxation of a reaction's end in our DFT code, 9 runs (279 to 281 atoms): 76 to 433 s each on 16 vCPUs (AMD EPYC, Intel Xeon, Intel Xeon 6975P-C).", "r²SCAN elastic band in our DFT code, 3 runs (281 atoms): 621 to 1,006 s each on 16 vCPUs (AMD EPYC, Intel Xeon).", "HSE06 relaxation in our DFT code (280 atoms): 263 s on 16 vCPUs (AMD EPYC).", "HSE06 single point with a search for lower states in our DFT code, 2 runs (279 to 280 atoms): 27 to 31 s each on one H200.", "HSE06 relaxation of a reaction's end in our DFT code (281 atoms): 285 s on 16 vCPUs (AMD EPYC 9755).", "HSE06 relaxation of a reaction's end in our DFT code (281 atoms): 14 s on one H100.", "HSE06 elastic band in our DFT code (281 atoms): 79 s on one H100.", "HSE06 single point with a search for lower states in our DFT code, 3 runs (281 atoms): 30 to 40 s each on one H100.", "HSE06 relaxation of a reaction's end in our DFT code (279 atoms): 16 s on one H200.", "HISS single point with a search for lower states in our DFT code, 3 runs (281 atoms): 46 to 84 s each on one H100.", "HISS single point with a search for lower states in our DFT code, 2 runs (279 to 280 atoms): 42 to 70 s each on one H200.", "r²SCAN displacements of hydrogen in our DFT code, 3 runs (281 atoms): 338 to 496 s each on 16 vCPUs (Intel Xeon)."]}